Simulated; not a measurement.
{"formula": "Sc5TaCo6", "space_group": "Immm", "property": "magnetic ground state among collinear orders", "method": {"name": "r²SCAN", "program": "dft", "known_error": "On metals of V to Ni other than oxides and halides in our tests, it told rightly whether a magnet has a net moment or is an antiferromagnet in 82 of 96, made strong magnets' net moments 14% too large on average, and gave moments to 13 of 22 that have no magnetic order. Its competing phases and elements may have used any of our builds. Put on one zero, their energies agreed within 0.13 meV per atom in nine of ten, but about one magnetic run in fifty ended in another state."}, "notes": ["The moments are spins alone, and a site's is that within a sphere whose radius is about 0.4 of its atom's shortest bond.", "A label such as Sc1 counts that element's sites, in the structure's order.", "The values with spin–orbit coupling rest on a further run, with no atom moved and the spins started along c. All the others leave it out.", "The polarisation is averaged over about 0.1 eV.", "Moments that are too large can reverse the polarisation's sign, as they do in iron.", "In our tests r²SCAN made most magnetic metals' net moments too large, a few by over half. A weak moment can be several times too large, and even a large one may not be real."], "caution": "Some of these results are doubtful; see the notes after them.", "values": {"magnetic_order": "ferromagnetic", "kind_of_order_is_decided_in_this_method": true, "net_moment_μB_per_formula_unit": 2.66, "magnetisation_T": 0.17, "site_moments_μB": {"Sc1": -0.29, "Sc2": -0.3, "Sc3": -0.33, "Ta": -0.32, "Co1": 1.18, "Co2": 1.17}, "spin_polarisation_at_fermi_level_percent": 43, "with_spin_orbit": {"sizes_of_spin_moments_μB": {"Sc": 0.31, "Ta": 0.31, "Co": 1.17}, "net_spin_moment_μB_per_formula_unit": 2.6}, "without_it_on_the_same_k_points": {"sizes_of_spin_moments_μB": {"Sc": 0.32, "Ta": 0.32, "Co": 1.17}, "net_spin_moment_μB_per_formula_unit": 2.59}, "list_of_orders": [{"order": "parallel spins", "energy_meV_per_magnetic_atom": 0}, {"order": "spins opposed in all of the Co1–Co1 pairs at 2.90 Å, all of the Co2–Co2 pairs at 3.01 Å, none of the Co1–Co2 pairs at 3.07 Å, 1/3 of the Co2–Co2 pairs at 3.24 Å and 2/3 of the Co1–Co2 pairs at 4.50 Å", "energy_meV_per_magnetic_atom": 48}, {"order": "spins opposed in none of the Co1–Co1 pairs at 2.90 Å, none of the Co2–Co2 pairs at 3.01 Å, half of the Co1–Co2 pairs at 3.07 Å, 1/3 of the Co2–Co2 pairs at 3.24 Å and 2/3 of the Co1–Co2 pairs at 4.50 Å", "energy_meV_per_magnetic_atom": 49}]}, "structure": {"cell": {"a": 4.412, "b": 6.252, "c": 13.26}, "sites": [["Sc", "2a", 0, 0, 0], ["Sc", "4i", 0, 0, 0.3312], ["Sc", "4j", 0.5, 0, 0.166], ["Ta", "2d", 0.5, 0, 0.5], ["Co", "4h", 0, 0.2322, 0.5], ["Co", "8l", 0, 0.2587, 0.1604]], "relaxed_in": "r²SCAN", "starting_structure": "a calculated one from the Alexandria database"}, "ground_state": {"method": "r²SCAN", "program": "dft", "energy_above_hull_meV_per_atom": 0}, "notes_on_the_results": {"notes": ["By their coarse meshes of k-points, the list's energies can be several meV off.", "The opposed moments on Sc and Ta are too small to count in the order's name, and over 0.5 μB they would make it ferrimagnetic.", "This is the lowest state found from 20 collinear starts. The list's distances and energies, per Co, are from rougher runs with fewer k-points, on the structure relaxed from parallel spins. With the two compared states relaxed and with the full k-points, the best other state (spins opposed in none of the Co1–Co1 pairs at 2.90 Å, none of Co2–Co2 at 3.01 Å, half of Co1–Co2 at 3.07 Å, 1/3 of Co2–Co2 at 3.24 Å and 2/3 of Co1–Co2 at 4.50 Å) lies 42 meV per Co higher. The list leaves out further states, from +85 up."]}}